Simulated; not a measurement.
{"formula": "CuAu6", "space_group": "R-3m", "property": "electric field gradients and quadrupole couplings", "method": {"name": "r²SCAN", "program": "dft", "known_error": "These runs use's own PAW data, which differ from the ground state's."}, "notes": ["The gradients are for atoms at rest. Vzz is the tensor's principal value of largest size. A coupling is the size of eQVzz/h, for the isotope's tabulated quadrupole moment Q (Stone, IAEA, INDC(NDS)-0833, 2021). A site's number counts its element's sites in the structure's order.", "Spin–orbit coupling is left out, which can move the gradients at and beside Au. In our tests it moved some heavy elements' by next to nothing, and Bi's in Bi₂Se₃ by over half."], "caution": "Some of these results are doubtful; see the notes after them.", "structure": {"cell": {"a": 4.564, "c": 19.63}, "sites": [["Cu", "3a", 0, 0, 0], ["Au", "6c", 0, 0, 0.1391], ["Au", "6c", 0, 0, 0.2882], ["Au", "6c", 0, 0, 0.4279]], "relaxed_in": "r²SCAN", "starting_structure": "a calculated one from the Alexandria database"}, "values": {"sites": {"Cu": {"Vzz_1e21_V_per_m2": -0.15, "asymmetry": 0.0, "isotope": "63Cu", "quadrupole_coupling_size_MHz": 0.776, "highest_NQR_line_MHz": 0.388}, "Au1": {"Vzz_1e21_V_per_m2": 3.52, "asymmetry": 0.0, "Vzz_axis": "along c (along its bonds to Au and Cu)", "isotope": "197Au", "quadrupole_coupling_size_MHz": 46.6, "highest_NQR_line_MHz": 23.3}, "Au2": {"Vzz_1e21_V_per_m2": -1.74, "asymmetry": 0.0, "Vzz_axis": "along c (towards a neighbouring Au)", "isotope": "197Au", "quadrupole_coupling_size_MHz": 23.0, "highest_NQR_line_MHz": 11.5}, "Au3": {"Vzz_1e21_V_per_m2": -0.38, "asymmetry": 0.0, "Vzz_axis": "along c (towards a neighbouring Au)", "isotope": "197Au", "quadrupole_coupling_size_MHz": 4.99, "highest_NQR_line_MHz": 2.5}}}, "ground_state": {"method": "r²SCAN", "program": "dft", "energy_above_hull_meV_per_atom": 44, "magnetic_order": "none"}, "notes_on_the_results": {"notes": ["At Au3, a coarser mesh of k-points changes the gradient by 8%.", "By Löwdin's projections in the DFT code, Au1's d orbitals hold 9.77 electrons, and dxy + dx²−y² − (dxz + dyz)/2 − dz² is −0.01, with z along the axis of Vzz; Au2's d orbitals hold 9.78 electrons, and dxy + dx²−y² − (dxz + dyz)/2 − dz² is +0.01, with z along the axis of Vzz; Au3's d orbitals hold 9.76 electrons, and dxy + dx²−y² − (dxz + dyz)/2 − dz² is 0.00, with z along the axis of Vzz. These counts move charge from anions to cations, so they compare only between sites with like neighbours, and to about 0.03 electron. A positive imbalance makes Vzz more positive, but uneven p orbitals, which aren't counted, often outweigh it.", "The gradient at Au1, Au2 and Au3 is less sure than the known error says. Those of linear gold(I) were 11 to 38% too small, and those of square-planar gold(III) up to 1.9 mm/s off, most of all where the measured one is near zero.", "At Cu, a coarser mesh of k-points may change the gradient by up to a quarter, or by 0.04 × 10²¹ V/m² where it is small."]}, "run_times": {"this_property": ["r²SCAN single point with electric field gradients (7 atoms, 4,000 k-points): 1.7 min on 4 vCPUs (Intel Xeon).", "r²SCAN single point with electric field gradients on a coarser k-mesh as a check (7 atoms, 1,568 k-points): 50 s on 4 vCPUs (Intel Xeon).", "r²SCAN single point (7 atoms, 864 k-points): 20 s on 4 vCPUs (AMD EPYC).", "Together these used 11 vCPU-minutes."]}}